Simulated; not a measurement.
{"subject": "A step of wet etching: the Si–O bond of Si(C₆H₅)(OH)₂–OSiH₃, attacked in water by HF₂⁻, with 3 further water molecules", "context": "The cluster is a free molecule that stands for one site of a low-k film or a silane's monolayer, with no lattice to hold it. The etchant is met in buffered and dilute HF. Clusters and etchants are crossed systematically, so this needn't be a workable etch, and one step's rate isn't a film's etch rate.", "cluster_smiles": "O[Si:1](O)(c1ccccc1)[O:2][SiH3]", "etchant_smiles": "[F-:3].F", "numbered_atoms": "1 is the centre, 2 leaves it, and 3 or an atom like it attacks. Protons on N, O, S and halogens are free to move, so the names are of the starting forms.", "total_charge": -1, "method": {"search": "A learned potential (OrbMol-v2), with a correction for the solvent that we fitted to DFT, searched at random for the complexes, intermediates and saddles, with protons passing directly or by way of the other molecules. It kept only paths on which the named etchant breaks the named bond, though a water may bind the centre too, and which leave the cluster's other bonds whole. So an attack by another of the molecules, on another bond or on a capping group may be faster. Most of that search ran on a quicker network that we taught to copy the potential, which then refined the lowest. All structures are closed shells, so no path by way of radicals, or of the solid's own electrons and holes, was searched.", "structures_and_vibrations": "B3LYP-D4 in PySCF, in a C-PCM continuum of water with SMD's radii (but at least 2 Å for metals), then converged the lowest candidates, followed each saddle downhill to both its ends by relaxations in short steps, and gave the vibrations, by differences of its forces. Its basis is def2-SVP on H to F, and def2-TZVP on heavier atoms without the main groups' f functions, with diffuse functions on N, chalcogens and halogens. Every structure, vibration and energy here is from DFT or beyond. ", "energies": "Final energies are single points by PySCF, in the def2-TZVPD basis with density fitting, in SMD's continuum of water at 25 °C, with SMD18's radii for Br and I and at least 2 Å for each metal. Elements past Kr have def2's scalar-relativistic core potentials, and there is no other relativity, no spin–orbit coupling and no counterpoise correction. The second continuum is C-PCM, with 1.2 times the van der Waals radii (1.32 Å for H, and at least 2.4 Å for metals) and no surface tensions. The values in a vacuum are on the same structures. There most ions with two or more negative charges don't bind their last electrons, which only the basis holds in. CCSD(T) is a composite estimate of its basis limit in a vacuum, with ωB97M-V's solvation energy added: Hartree–Fock in quadruple zeta, MP2's correlation extrapolated from triple and quadruple zeta (both by PySCF), and Psi4's DLPNO-CCSD(T) less its local MP2 in triple zeta, with its normal cut-offs, but for a tight one on pairs and looser ones on triples. The bases are jun-cc-pV(n+d)Z for H, B to F and Al to Cl, cc-pwCVnZ for the d block, and aug-cc-pwCVnZ less its highest diffuse shell for the heavier p block, with core potentials from Cu on. The d block's outer cores and the heavier p block's d shells are correlated, and other cores are frozen. On 14 small reactions of ours, the local approximation was 0.014 eV (0.6% of their mean size) from canonical CCSD(T) on average, and at most 0.04 eV (3%), and bound every complex a little too weakly.", "charges_and_bond_orders": "Charges, Wiberg's bond orders (both in intrinsic atomic orbitals) and frontier levels are ωB97M-V's in SMD. Atoms are numbered by their lines in that point's own structure, and angles are in degrees.", "free_energies": "A free energy adds to each method's energy the zero-point and thermal terms of a rigid rotor and harmonic oscillator, with Grimme's free-rotor entropy for soft modes, at 1 mol/L. Each state is the lowest arrangement that was found for it, with no symmetry number or entropy of conformers, so values are for one bond. Changes of conformer and of hydrogen bonds, the moves of protons away from an intermediate's centre or within the reactants' and products' complexes, and a metal's uptake of water are all taken to be fast.", "barriers_and_rates": "The barrier is the largest rise in free energy along the path, from the separate reactants, their complex, or any intermediate that is reached before that rise's top. B3LYP-D4, with estimated thermal terms, judges which minima off the path are so reached. But where such a minimum seemed deep enough to raise the barrier, and its way in lay within about 30 kJ/mol of that top, ωB97M-V at 25 °C settles it for all methods. Every method's barrier is along the path that is lowest by ωB97M-V, which needn't be its own lowest. Rates are Eyring's, with no tunnelling or recrossing. The continuum is that of pure water at 25 °C at every temperature, which is a rough stand-in for a hot or concentrated bath, and its own entropy is counted in the energy. Bringing molecules together costs a gas's entropy here, so a barrier from the separate reactants probably grows too fast with temperature, by roughly 15 kJ/mol in 100 K, and these rates give no reliable activation energy."}, "known_errors": "These calculations missed their check against measurements, in every method. On 31 measured rates of molecules in water, ωB97M-V's barriers are 13 kJ/mol (17%) off on average, which is over a hundredfold in rate. It orders 49 of 53 clearly different pairs of molecules' rates rightly, but its differences are about as far off as the measured ones are large. Against 19 etch rates of Si, Ge and their compounds, each taken as one site's barrier, it's 27 kJ/mol (30%) off, and orders only 16 of 21 clear pairs rightly, so it doesn't predict selectivities. Its 22 activation energies are 30 kJ/mol (51%) too low on average. No molecule tested an oxidation, fluoride's attack on Si, or any bond of Si or Ge but Si–O, and nothing tested HfO₂, ZrO₂, a low-k film or any III–V compound but AlN. For Si–O bonds, ωB97M-V's barriers are 13 kJ/mol (19%) too high on average for four methylsiloxanes with H₃O⁺ and OH⁻, but 30 (30%) too low against six etch rates of silica. In our own tests, three new searches in place of the one, with an earlier and less thorough way of following them up, moved 102 barriers by 4 kJ/mol (6%) on average, 13 of them by over 10, and by at most 26. Converging and vibrating the structures again in a triple-zeta basis on every atom moved 21 smaller cases' barriers by 1.2 kJ/mol (1.4%) on average, and by at most 4. The forces leave out the grid's response. Adding it, on a finer grid, moved 34 structures' free energies by 0.3 kJ/mol on average (0.4% of a typical barrier), and by at most 3.", "separate_reactants": {"about": "The zero of every level is the cluster alone at 1 mol/L, and the etchant together with its waters at 1 mol/L, each in the continuum. The etchant's waters are arranged as in a further search, for forms with fewer hydrogen bonds, whose softer vibrations lower the free energy. ", "cluster": {"centre": "Si2", "centre's_charge": 1.84, "centre's_neighbours": [{"atoms": "Si2–O4", "group": "O(Si), which leaves", "length_ang": 1.632, "bond_order": 0.72, "charge": -1.02, "hydrogen_bonds_accepted": 0}, {"atoms": "Si2–O1", "group": "OH", "length_ang": 1.642, "bond_order": 0.77, "charge": -0.91, "hydrogen_bonds_accepted": 0, "angle_from_the_leaving_atom": 111}, {"atoms": "Si2–O3", "group": "OH", "length_ang": 1.648, "bond_order": 0.75, "charge": -0.91, "hydrogen_bonds_accepted": 0, "angle_from_the_leaving_atom": 103}, {"atoms": "Si2–C6", "group": "C(C)(C)", "length_ang": 1.848, "bond_order": 0.75, "charge": -0.46, "angle_from_the_leaving_atom": 111}], "highest_filled_eV": -9.468, "lowest_empty_eV": 0.739}, "etchant_with_its_waters": {"molecules": "HF₂⁻ + 3 H₂O", "highest_filled_eV": -11.33, "imaginary_modes_counted_as_real_per_cm": ["52i"]}}, "mechanism": "associative: the centre takes a new group, and the bond breaks afterwards", "lowest_path_found": [{"point": "the reactants' complex", "molecules": "Si₂C₆H₁₀O₃ + HF₂⁻ + 3 H₂O", "free_energy_at_25_C_kJ_per_mol": {"ωB97M-V": 19.9, "PBE0-D3(BJ)": 12.8, "r²SCAN-D4": 8.2, "LC-ωPBE-D3(BJ)": 22.2, "ωB97M-V in C-PCM": 13.2}, "energy_without_thermal_terms_by_ωB97M-V_kJ_per_mol": -56.2, "centre": "Si2", "centre's_charge": 1.82, "centre's_neighbours": [{"atoms": "Si2–O10", "group": "O(Si), which leaves", "length_ang": 1.639, "bond_order": 0.72, "charge": -1.01, "hydrogen_bonds_accepted": 0}, {"atoms": "Si2–O1", "group": "OH", "length_ang": 1.643, "bond_order": 0.75, "charge": -0.91, "hydrogen_bonds_accepted": 1, "angle_from_the_leaving_atom": 110}, {"atoms": "Si2–O3", "group": "OH", "length_ang": 1.632, "bond_order": 0.79, "charge": -0.94, "hydrogen_bonds_accepted": 0, "angle_from_the_leaving_atom": 105}, {"atoms": "Si2–C4", "group": "C(C)(C)", "length_ang": 1.855, "bond_order": 0.74, "charge": -0.45, "angle_from_the_leaving_atom": 110}]}, {"point": "saddle 1", "what": "Between the two ends of its descents, Si2–F13 forms.", "unstable_mode_per_cm": "138i", "that_mode_mostly_changes": ["Si2–F13"], "free_energy_at_25_C_kJ_per_mol": {"ωB97M-V": 54.1, "PBE0-D3(BJ)": 57.2, "r²SCAN-D4": 46.2, "LC-ωPBE-D3(BJ)": 59.1, "ωB97M-V in C-PCM": 56.0}, "energy_without_thermal_terms_by_ωB97M-V_kJ_per_mol": -21.9, "centre": "Si2", "centre's_charge": 1.81, "centre's_neighbours": [{"atoms": "Si2–O10", "group": "O(Si), which leaves", "length_ang": 1.691, "bond_order": 0.62, "charge": -1.03, "hydrogen_bonds_accepted": 0}, {"atoms": "Si2–O1", "group": "OH", "length_ang": 1.661, "bond_order": 0.74, "charge": -0.91, "hydrogen_bonds_accepted": 0, "angle_from_the_leaving_atom": 96}, {"atoms": "Si2–O3", "group": "OH", "length_ang": 1.656, "bond_order": 0.73, "charge": -0.89, "hydrogen_bonds_accepted": 1, "angle_from_the_leaving_atom": 97}, {"atoms": "Si2–C4", "group": "C(C)(C)", "length_ang": 1.862, "bond_order": 0.71, "charge": -0.44, "angle_from_the_leaving_atom": 101}, {"atoms": "Si2–F13", "group": "F", "length_ang": 2.191, "bond_order": 0.22, "charge": -0.68, "hydrogen_bonds_accepted": 1, "angle_from_the_leaving_atom": 175}]}, {"point": "intermediate 1", "what": "an adduct", "molecules": "Si₂C₆H₁₀O₃F⁻ + HF + 3 H₂O", "free_energy_at_25_C_kJ_per_mol": {"ωB97M-V": 41.0, "PBE0-D3(BJ)": 43.9, "r²SCAN-D4": 31.5, "LC-ωPBE-D3(BJ)": 49.1, "ωB97M-V in C-PCM": 37.7}, "energy_without_thermal_terms_by_ωB97M-V_kJ_per_mol": -48.7, "centre": "Si2", "centre's_charge": 1.8, "centre's_neighbours": [{"atoms": "Si2–O10", "group": "O(Si), which leaves", "length_ang": 1.764, "bond_order": 0.52, "charge": -1.02, "hydrogen_bonds_accepted": 1}, {"atoms": "Si2–O1", "group": "OH", "length_ang": 1.689, "bond_order": 0.7, "charge": -0.9, "hydrogen_bonds_accepted": 0, "angle_from_the_leaving_atom": 90}, {"atoms": "Si2–O3", "group": "OH", "length_ang": 1.706, "bond_order": 0.66, "charge": -0.87, "hydrogen_bonds_accepted": 1, "angle_from_the_leaving_atom": 90}, {"atoms": "Si2–C4", "group": "C(C)(C)", "length_ang": 1.886, "bond_order": 0.7, "charge": -0.42, "angle_from_the_leaving_atom": 94}, {"atoms": "Si2–F12", "group": "F", "length_ang": 1.775, "bond_order": 0.45, "charge": -0.67, "hydrogen_bonds_accepted": 0, "angle_from_the_leaving_atom": 175}], "imaginary_modes_counted_as_real_per_cm": ["21i"]}, {"point": "saddle 2", "what": "Between the two ends of its descents, H27 moves from F13 to O10.", "unstable_mode_per_cm": "87i", "that_mode_mostly_changes": ["F13–H27", "O10–H27"], "free_energy_at_25_C_kJ_per_mol": {"ωB97M-V": 40.3, "PBE0-D3(BJ)": 46.4, "r²SCAN-D4": 33.7, "LC-ωPBE-D3(BJ)": 48.7, "ωB97M-V in C-PCM": 40.2}, "energy_without_thermal_terms_by_ωB97M-V_kJ_per_mol": -43.0, "note": "By ωB97M-V, with the thermal terms, it lies under a neighbouring minimum, and so is no barrier from that side.", "centre": "Si2", "centre's_charge": 1.82, "centre's_neighbours": [{"atoms": "Si2–O10", "group": "OH(Si), which leaves", "length_ang": 1.871, "bond_order": 0.41, "charge": -0.91, "hydrogen_bonds_accepted": 0}, {"atoms": "Si2–O1", "group": "OH", "length_ang": 1.686, "bond_order": 0.69, "charge": -0.88, "hydrogen_bonds_accepted": 1, "angle_from_the_leaving_atom": 88}, {"atoms": "Si2–O3", "group": "OH", "length_ang": 1.675, "bond_order": 0.71, "charge": -0.89, "hydrogen_bonds_accepted": 0, "angle_from_the_leaving_atom": 85}, {"atoms": "Si2–C4", "group": "C(C)(C)", "length_ang": 1.874, "bond_order": 0.72, "charge": -0.43, "angle_from_the_leaving_atom": 92}, {"atoms": "Si2–F12", "group": "F", "length_ang": 1.732, "bond_order": 0.49, "charge": -0.65, "hydrogen_bonds_accepted": 0, "angle_from_the_leaving_atom": 175}], "other_changing_bonds": [{"atoms": "O10–H27", "length_ang": 1.187, "bond_order": 0.43}, {"atoms": "F13–H27", "length_ang": 1.161, "bond_order": 0.39}]}, {"point": "intermediate 2", "what": "an adduct", "molecules": "Si₂C₆H₁₁O₃F + F⁻ + 3 H₂O", "free_energy_at_25_C_kJ_per_mol": {"ωB97M-V": 43.3, "PBE0-D3(BJ)": 49.4, "r²SCAN-D4": 36.9, "LC-ωPBE-D3(BJ)": 51.5, "ωB97M-V in C-PCM": 43.3}, "energy_without_thermal_terms_by_ωB97M-V_kJ_per_mol": -42.3, "centre": "Si2", "centre's_charge": 1.82, "centre's_neighbours": [{"atoms": "Si2–O10", "group": "OH(Si), which leaves", "length_ang": 1.904, "bond_order": 0.39, "charge": -0.88, "hydrogen_bonds_accepted": 0}, {"atoms": "Si2–O1", "group": "OH", "length_ang": 1.682, "bond_order": 0.69, "charge": -0.88, "hydrogen_bonds_accepted": 1, "angle_from_the_leaving_atom": 87}, {"atoms": "Si2–O3", "group": "OH", "length_ang": 1.672, "bond_order": 0.71, "charge": -0.89, "hydrogen_bonds_accepted": 0, "angle_from_the_leaving_atom": 84}, {"atoms": "Si2–C4", "group": "C(C)(C)", "length_ang": 1.871, "bond_order": 0.72, "charge": -0.43, "angle_from_the_leaving_atom": 91}, {"atoms": "Si2–F12", "group": "F", "length_ang": 1.721, "bond_order": 0.5, "charge": -0.65, "hydrogen_bonds_accepted": 0, "angle_from_the_leaving_atom": 175}]}, {"point": "saddle 3", "what": "Between the two ends of its descents, Si2–O10 breaks.", "unstable_mode_per_cm": "119i", "that_mode_mostly_changes": ["Si2–O10"], "free_energy_at_25_C_kJ_per_mol": {"ωB97M-V": 47.9, "PBE0-D3(BJ)": 55.3, "r²SCAN-D4": 42.3, "LC-ωPBE-D3(BJ)": 59.1, "ωB97M-V in C-PCM": 47.0}, "energy_without_thermal_terms_by_ωB97M-V_kJ_per_mol": -38.5, "centre": "Si2", "centre's_charge": 1.84, "centre's_neighbours": [{"atoms": "Si2–O10", "group": "OH(Si), which leaves", "length_ang": 2.293, "bond_order": 0.19, "charge": -0.89, "hydrogen_bonds_accepted": 0}, {"atoms": "Si2–O1", "group": "OH", "length_ang": 1.643, "bond_order": 0.76, "charge": -0.9, "hydrogen_bonds_accepted": 1, "angle_from_the_leaving_atom": 84}, {"atoms": "Si2–O3", "group": "OH", "length_ang": 1.655, "bond_order": 0.73, "charge": -0.89, "hydrogen_bonds_accepted": 0, "angle_from_the_leaving_atom": 78}, {"atoms": "Si2–C4", "group": "C(C)(C)", "length_ang": 1.861, "bond_order": 0.74, "charge": -0.44, "angle_from_the_leaving_atom": 85}, {"atoms": "Si2–F12", "group": "F", "length_ang": 1.665, "bond_order": 0.55, "charge": -0.62, "hydrogen_bonds_accepted": 0, "angle_from_the_leaving_atom": 175}], "other_imaginary_modes_counted_as_real_per_cm": ["12i"]}, {"point": "the products' complex", "molecules": "SiC₆H₇O₂F + SiH₄O + F⁻ + 3 H₂O", "free_energy_at_25_C_kJ_per_mol": {"ωB97M-V": 11.5, "PBE0-D3(BJ)": 9.0, "r²SCAN-D4": 0.7, "LC-ωPBE-D3(BJ)": 19.4, "ωB97M-V in C-PCM": 13.5}, "energy_without_thermal_terms_by_ωB97M-V_kJ_per_mol": -71.3, "centre": "Si2", "centre's_charge": 1.89, "centre's_neighbours": [{"atoms": "Si2–O10", "group": "OH(Si), which leaves", "length_ang": 4.393, "bond_order": 0, "charge": -0.91, "hydrogen_bonds_accepted": 1}, {"atoms": "Si2–O1", "group": "OH", "length_ang": 1.626, "bond_order": 0.79, "charge": -0.95, "hydrogen_bonds_accepted": 0}, {"atoms": "Si2–O3", "group": "OH", "length_ang": 1.631, "bond_order": 0.78, "charge": -0.94, "hydrogen_bonds_accepted": 0}, {"atoms": "Si2–C4", "group": "C(C)(C)", "length_ang": 1.85, "bond_order": 0.74, "charge": -0.47}, {"atoms": "Si2–F12", "group": "F", "length_ang": 1.62, "bond_order": 0.62, "charge": -0.59, "hydrogen_bonds_accepted": 0}]}], "barrier": {"at_25_C_kJ_per_mol": {"ωB97M-V": 54.1, "PBE0-D3(BJ)": 57.2, "r²SCAN-D4": 46.2, "LC-ωPBE-D3(BJ)": 59.1, "ωB97M-V in C-PCM": 56.0}, "range_over_the_methods_kJ_per_mol": 12.9, "that_range_as_percent_of_ωB97M-V's_barrier": 24, "by_ωB97M-V_it_runs": "from the separate reactants to saddle 1", "its_parts_by_ωB97M-V_kJ_per_mol": {"energy_in_a_vacuum": -70.7, "the_continuum": 48.8, "zero_point_energy": 10.4, "thermal_enthalpy": -6.0, "minus_T_times_entropy": 71.6}, "the_same_rise_by_the_structures'_B3LYP-D4_kJ_per_mol": 64.2}, "rates": [{"celsius": 25, "barrier_by_ωB97M-V_kJ_per_mol": 54.1, "log10_of_the_rate_per_second_with_1_mol_per_L_of_etchant": {"ωB97M-V": 3.3, "PBE0-D3(BJ)": 2.8, "r²SCAN-D4": 4.7, "LC-ωPBE-D3(BJ)": 2.4, "ωB97M-V in C-PCM": 3.0}, "log10_of_the_dilute_rate_constant_from_the_separate_reactants_by_ωB97M-V_L_per_mol_s": 3.3}, {"celsius": 80, "barrier_by_ωB97M-V_kJ_per_mol": 66.8, "log10_of_the_rate_per_second_with_1_mol_per_L_of_etchant": {"ωB97M-V": 3.0, "PBE0-D3(BJ)": 2.5, "r²SCAN-D4": 4.2, "LC-ωPBE-D3(BJ)": 2.2, "ωB97M-V in C-PCM": 2.7}}], "another_path": {"mechanism": "associative: the centre takes a new group, and the bond breaks afterwards", "points": ["the reactants' complex", "saddle 1", "intermediate 1", {"point": "saddle 4", "what": "Between the two ends of its descents, Si2–O10 breaks and H27 moves from F13 to O10.", "unstable_mode_per_cm": "164i", "that_mode_mostly_changes": ["F13–H27", "Si2–O10", "O10–H27"], "free_energy_at_25_C_kJ_per_mol": {"ωB97M-V": 57.6, "PBE0-D3(BJ)": 60.7, "r²SCAN-D4": 51.7, "LC-ωPBE-D3(BJ)": 62.7, "ωB97M-V in C-PCM": 59.0}, "energy_without_thermal_terms_by_ωB97M-V_kJ_per_mol": -21.7, "centre": "Si2", "centre's_charge": 1.83, "centre's_neighbours": [{"atoms": "Si2–O10", "group": "OH(Si), which leaves", "length_ang": 2.113, "bond_order": 0.29, "charge": -0.93, "hydrogen_bonds_accepted": 0}, {"atoms": "Si2–O1", "group": "OH", "length_ang": 1.654, "bond_order": 0.75, "charge": -0.89, "hydrogen_bonds_accepted": 1, "angle_from_the_leaving_atom": 87}, {"atoms": "Si2–O3", "group": "OH", "length_ang": 1.656, "bond_order": 0.75, "charge": -0.9, "hydrogen_bonds_accepted": 0, "angle_from_the_leaving_atom": 86}, {"atoms": "Si2–C4", "group": "C(C)(C)", "length_ang": 1.86, "bond_order": 0.72, "charge": -0.44, "angle_from_the_leaving_atom": 87}, {"atoms": "Si2–F12", "group": "F", "length_ang": 1.699, "bond_order": 0.5, "charge": -0.61, "hydrogen_bonds_accepted": 1, "angle_from_the_leaving_atom": 177}], "other_changing_bonds": [{"atoms": "O10–H27", "length_ang": 1.145, "bond_order": 0.48}, {"atoms": "F13–H27", "length_ang": 1.203, "bond_order": 0.34}]}, "the products' complex"], "barrier_at_25_C_kJ_per_mol": {"ωB97M-V": 57.6, "PBE0-D3(BJ)": 60.7, "r²SCAN-D4": 51.7, "LC-ωPBE-D3(BJ)": 62.7, "ωB97M-V in C-PCM": 59.0}}, "net_reaction": {"about": "That bond's reaction with the neutral reagent, between separate molecules in the continuum with no explicit water, each at 1 mol/L but for water, which is pure. Against eight measured equilibria, ωB97M-V's net reactions are 28 kJ/mol (109%) too favourable for the four in which HF replaces a borate's OH, and 6 (47%) off on average for the rest. Against the NBS tables (Wagman et al., J. Phys. Chem. Ref. Data 11, Suppl. 2, 1982), ωB97M-V in SMD hydrates a lone HF 14 kJ/mol (43%) too weakly, and a water 4 kJ/mol (16%) too strongly, which by itself makes the side with HF too high.", "smiles": "F + O[Si](O)(O[SiH3])c1ccccc1 >> O[SiH3] + O[Si](O)(F)c1ccccc1", "free_energy_at_25_C_kJ_per_mol": {"ωB97M-V": -29.3, "PBE0-D3(BJ)": -26.8, "r²SCAN-D4": -31.9, "LC-ωPBE-D3(BJ)": -25.0, "CCSD(T)": -27.3, "ωB97M-V in C-PCM": -26.1}, "energy_without_thermal_terms_by_ωB97M-V_kJ_per_mol": -24.1}, "starts_in_the_search": 6821, "series": ["Si(OH)₂R–OSiH₃, in which what changes is the group R on the centre", "Si(C₆H₅)(OH)₂–OSiH₃ with each etchant"], "structures_ang": {"the separate cluster": ["O -2.459 1.404 0.023", "Si -1.330 0.596 0.899", "O -1.122 1.272 2.387", "O -1.828 -0.916 1.258", "Si -1.733 -2.525 0.921", "C 0.217 0.562 -0.112", "C 0.314 1.187 -1.370", "C 1.500 1.130 -2.109", "C 2.609 0.443 -1.602", "C 2.530 -0.185 -0.354", "C 1.345 -0.126 0.383", "H -3.329 1.577 0.413", "H -0.831 2.196 2.429", "H -3.106 -3.080 0.894", "H -1.080 -2.733 -0.394", "H -0.943 -3.199 1.979", "H -0.545 1.724 -1.779", "H 1.559 1.621 -3.084", "H 3.536 0.398 -2.180", "H 3.395 -0.722 0.045", "H 1.301 -0.623 1.356"], "the reactants' complex": ["O 0.862 -0.324 1.670", "Si -0.100 0.855 1.049", "O -1.657 0.669 1.502", "C 0.126 0.817 -0.792", "C -0.980 0.898 -1.662", "C -0.809 0.843 -3.050", "C 0.474 0.712 -3.592", "C 1.584 0.640 -2.743", "C 1.410 0.690 -1.358", "O 0.353 2.313 1.646", "Si 1.214 3.691 1.395", "F 0.215 -1.471 3.870", "F -1.414 -2.944 3.223", "O 1.334 -2.508 0.051", "O -1.129 -2.455 -1.172", "O -2.607 -1.786 1.081", "H 0.637 -0.723 2.560", "H -0.225 -2.502 -0.772", "H -1.988 0.996 -1.251", "H -1.680 0.902 -3.708", "H 0.609 0.668 -4.676", "H 2.588 0.539 -3.164", "H 2.289 0.623 -0.710", "H 0.636 4.757 2.246", "H 2.634 3.476 1.767", "H 1.138 4.092 -0.031", "H -2.199 -2.278 1.829", "H 1.401 -3.280 0.633", "H 1.219 -1.740 0.660", "H -1.128 -1.621 -1.669", "H -0.632 -2.242 3.545", "H -2.111 -2.076 0.277", "H -2.064 -0.232 1.344"], "saddle 1": ["O -0.465 -1.973 2.416", "Si -0.755 -1.106 1.030", "O -1.268 -1.890 -0.336", "C 0.186 0.476 0.750", "C 1.060 1.003 1.719", "C 1.764 2.188 1.486", "C 1.603 2.873 0.275", "C 0.729 2.371 -0.695", "C 0.027 1.184 -0.456", "O -2.270 -0.518 1.500", "Si -3.044 0.909 1.653", "F 2.118 -0.849 -2.930", "F 1.169 -2.030 0.537", "O -3.169 -0.692 -1.928", "O 2.894 -0.728 -0.687", "O 0.227 -2.786 -2.460", "H 0.384 -2.436 2.345", "H -0.593 -2.243 -0.962", "H 1.204 0.475 2.665", "H 2.442 2.579 2.249", "H 2.156 3.798 0.090", "H 0.597 2.901 -1.641", "H -0.646 0.802 -1.229", "H -2.295 1.850 2.526", "H -3.246 1.567 0.335", "H -4.374 0.654 2.260", "H -2.499 -1.110 -1.336", "H -3.098 0.255 -1.737", "H 0.905 -2.113 -2.686", "H 2.476 -0.759 -1.936", "H 2.187 -1.241 -0.147", "H 0.732 -3.599 -2.305", "H 2.864 0.186 -0.362"], "intermediate 1": ["O -0.473 0.326 3.350", "Si 0.287 0.451 1.847", "O 1.106 1.875 1.387", "C 0.331 -1.015 0.661", "C -0.841 -1.727 0.340", "C -0.818 -2.822 -0.530", "C 0.387 -3.223 -1.119", "C 1.565 -2.525 -0.823", "C 1.533 -1.442 0.063", "O -1.203 1.103 1.162", "Si -2.527 1.761 1.855", "F 1.794 -0.081 2.618", "F 2.299 1.280 -2.482", "O -1.398 1.330 -1.565", "O 0.185 -0.420 -3.065", "O 0.904 2.679 -1.156", "H 0.120 0.011 4.046", "H 2.037 1.859 1.654", "H -1.795 -1.420 0.775", "H -1.742 -3.362 -0.754", "H 0.410 -4.073 -1.806", "H 2.510 -2.827 -1.282", "H 2.465 -0.918 0.289", "H -2.196 2.832 2.833", "H -3.377 0.752 2.540", "H -3.343 2.373 0.772", "H 1.005 0.097 -2.918", "H -1.350 1.101 -0.605", "H -0.002 2.329 -1.383", "H -0.930 0.607 -2.043", "H 0.338 -1.256 -2.594", "H 1.708 1.917 -1.873", "H 1.011 2.427 -0.195"], "saddle 2": ["O -1.904 0.320 -1.742", "Si -1.939 0.113 -0.069", "O -3.096 0.883 0.865", "C -0.546 -0.843 0.742", "C 0.044 -0.408 1.944", "C 1.060 -1.144 2.562", "C 1.523 -2.328 1.975", "C 0.956 -2.774 0.775", "C -0.074 -2.041 0.174", "O -0.988 1.719 0.068", "Si -1.614 3.199 0.522", "F -2.943 -1.287 -0.239", "F 1.275 1.789 -0.550", "O 0.471 0.903 -3.034", "O 2.155 -1.339 -2.689", "O 3.035 -0.226 -0.234", "H -2.373 -0.385 -2.213", "H -3.904 0.370 1.006", "H -0.293 0.522 2.409", "H 1.499 -0.790 3.499", "H 2.324 -2.900 2.451", "H 1.316 -3.694 0.308", "H -0.510 -2.411 -0.758", "H -1.904 3.256 1.971", "H -2.819 3.541 -0.264", "H -0.546 4.183 0.215", "H 0.160 1.726 -0.234", "H -0.410 0.675 -2.658", "H 0.911 1.339 -2.277", "H 1.519 -0.622 -2.909", "H 2.519 -1.049 -1.824", "H 2.718 -0.803 0.480", "H 2.378 0.506 -0.272"], "intermediate 2": ["O -1.925 0.309 -1.738", "Si -1.959 0.092 -0.071", "O -3.087 0.898 0.864", "C -0.557 -0.848 0.735", "C 0.031 -0.413 1.938", "C 1.054 -1.144 2.550", "C 1.525 -2.321 1.956", "C 0.959 -2.766 0.755", "C -0.076 -2.039 0.159", "O -0.983 1.721 0.058", "Si -1.598 3.207 0.534", "F -2.971 -1.293 -0.223", "F 1.290 1.774 -0.598", "O 0.482 0.868 -3.016", "O 2.190 -1.349 -2.664", "O 3.041 -0.190 -0.223", "H -2.402 -0.386 -2.216", "H -3.908 0.409 1.020", "H -0.313 0.512 2.408", "H 1.491 -0.792 3.488", "H 2.330 -2.890 2.428", "H 1.327 -3.681 0.283", "H -0.510 -2.407 -0.774", "H -1.871 3.242 1.987", "H -2.807 3.554 -0.241", "H -0.523 4.181 0.225", "H 0.089 1.719 -0.240", "H -0.409 0.641 -2.666", "H 0.903 1.294 -2.237", "H 1.543 -0.644 -2.888", "H 2.549 -1.046 -1.801", "H 2.718 -0.752 0.500", "H 2.377 0.539 -0.292"], "saddle 3": ["O -1.312 0.851 1.660", "Si 0.028 1.522 0.988", "O 1.284 1.957 1.974", "C 0.425 1.113 -0.784", "C -0.564 1.319 -1.766", "C -0.319 1.028 -3.112", "C 0.933 0.543 -3.506", "C 1.936 0.356 -2.548", "C 1.681 0.634 -1.202", "O 1.002 -0.499 1.464", "Si 2.139 -0.745 2.643", "F -0.642 3.030 0.770", "F -0.134 -2.466 0.477", "O -3.414 -0.091 -0.099", "O -1.647 -1.736 2.479", "O -1.689 -1.810 -1.505", "H -1.310 -0.079 2.002", "H 1.332 2.901 2.191", "H -1.547 1.702 -1.481", "H -1.106 1.184 -3.855", "H 1.129 0.317 -4.558", "H 2.919 -0.013 -2.851", "H 2.471 0.471 -0.467", "H 1.676 -0.236 3.954", "H 3.422 -0.100 2.282", "H 2.357 -2.211 2.753", "H 0.576 -1.314 1.013", "H -2.779 0.353 0.496", "H -2.848 -0.711 -0.613", "H -1.154 -2.143 1.718", "H -2.584 -1.899 2.294", "H -1.061 -2.064 -0.773", "H -1.200 -1.164 -2.038"], "the products' complex": ["O -2.541 0.941 -0.338", "Si -1.426 2.025 -0.815", "O -1.142 2.017 -2.421", "C 0.138 1.901 0.164", "C 1.366 2.341 -0.374", "C 2.555 2.206 0.349", "C 2.537 1.629 1.624", "C 1.327 1.195 2.176", "C 0.140 1.330 1.451", "O 0.157 -1.945 0.202", "Si 0.138 -2.389 1.792", "F -2.116 3.464 -0.537", "F -1.981 -1.441 -1.096", "O 1.933 -0.793 -1.513", "O -3.382 -3.187 0.335", "O -0.393 -0.474 -3.051", "H -2.378 -0.015 -0.596", "H -0.829 1.136 -2.778", "H 1.396 2.785 -1.372", "H 3.498 2.548 -0.084", "H 3.467 1.518 2.188", "H 1.309 0.745 3.172", "H -0.796 0.975 1.889", "H -0.806 -1.559 2.579", "H 1.516 -2.210 2.303", "H -0.255 -3.815 1.943", "H -0.702 -1.765 -0.287", "H 2.133 0.091 -1.166", "H 1.379 -1.212 -0.811", "H -2.841 -3.989 0.350", "H -2.874 -2.554 -0.230", "H 0.486 -0.572 -2.613", "H -1.012 -0.930 -2.433"], "saddle 4": ["O -1.774 1.086 -1.613", "Si -1.270 1.144 -0.039", "O -2.134 1.994 1.090", "C 0.064 -0.031 0.508", "C 0.602 0.043 1.806", "C 1.588 -0.856 2.228", "C 2.059 -1.840 1.351", "C 1.540 -1.919 0.052", "C 0.550 -1.024 -0.361", "O -2.634 -0.427 0.326", "Si -2.596 -1.584 1.512", "F -0.239 2.465 -0.323", "F -3.757 -0.687 -1.710", "O 0.264 0.974 -3.573", "O 2.111 2.080 -1.678", "O 3.942 0.667 -0.113", "H -2.500 0.464 -1.847", "H -2.909 1.531 1.437", "H 0.243 0.804 2.504", "H 1.990 -0.788 3.242", "H 2.829 -2.543 1.678", "H 1.907 -2.684 -0.637", "H 0.145 -1.108 -1.373", "H -3.923 -2.250 1.544", "H -2.340 -0.929 2.816", "H -1.555 -2.610 1.267", "H -3.244 -0.622 -0.623", "H -0.490 0.999 -2.947", "H 1.005 1.325 -3.040", "H 1.324 2.304 -1.139", "H 2.479 2.933 -1.957", "H 3.438 -0.068 0.269", "H 3.285 1.157 -0.657"]}, "run_times": ["search by a learned potential (OrbMol-v2) plus a model of solvation (33 atoms): 1,081 s on 32 vCPUs (AMD EPYC).", "convergence of saddles, with the descents to their ends, by B3LYP-D4 in C-PCM water, in PySCF, 4 runs (33 atoms): 431 to 1,277 s each on 16 vCPUs (AMD EPYC, Intel Xeon).", "relaxation of the lowest candidates by B3LYP-D4 in C-PCM water, in PySCF, 5 runs (33 atoms): 66 to 715 s each on 16 vCPUs (AMD EPYC, Intel Xeon).", "vibrations by B3LYP-D4 in C-PCM water, in PySCF, 8 runs (33 atoms): 778 to 1,331 s each on 32 vCPUs (AMD EPYC, Intel Xeon).", "search by a learned potential (OrbMol-v2) plus a model of solvation, 3 runs (12 to 21 atoms): 162 to 333 s each on 16 vCPUs (AMD EPYC).", "relaxation of the lowest candidates by B3LYP-D4 in C-PCM water, in PySCF (21 atoms): 355 s on 8 vCPUs (AMD EPYC).", "vibrations by B3LYP-D4 in C-PCM water, in PySCF, 2 runs (17 to 21 atoms): 210 to 444 s each on 16 vCPUs (AMD EPYC).", "relaxation of the lowest candidates by B3LYP-D4 in C-PCM water, in PySCF, 4 runs (2 to 17 atoms): 12 to 779 s each on 4 vCPUs (AMD EPYC).", "vibrations by B3LYP-D4 in C-PCM water, in PySCF, 3 runs (2 to 12 atoms): 7 to 189 s each on 4 vCPUs (AMD EPYC).", "search by a learned potential (OrbMol-v2) plus a model of solvation, 2 runs (2 to 6 atoms): 11 to 18 s each on 4 vCPUs (AMD EPYC).", "def2-TZVPD single points in PySCF, in four functionals in SMD water, and in ωB97M-V also in C-PCM and a vacuum, 8 runs (33 atoms): 944 to 1,298 s each on 8 vCPUs (AMD EPYC, Intel Xeon).", "def2-TZVPD single points in PySCF, in four functionals in SMD water, and in ωB97M-V also in C-PCM and a vacuum, 5 runs (2 to 21 atoms): 11 to 406 s each on 4 vCPUs (AMD EPYC, Intel Xeon)."]}